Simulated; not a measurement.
{"material": "amorphous Ga₆₃Al₂₂Zn₁₅ oxide", "family": "amorphous oxide semiconductors", "design": {"base": "Ga", "second": "Zn", "second_percent": 15, "third": "Al", "third_percent": 22, "fourth": null, "fourth_percent": 0}, "nominal_atomic_percent": {"Al": 9.07, "Ga": 25.98, "O": 58.76, "Zn": 6.19}, "method": "One cell of this glass, which learned potentials quenched from the melt and DFT then relaxed. One cell's values scatter about the glass's. Springs kept the hot anions from pairing. So fast a quench leaves more disorder than a real glass has, and the composition may really crystallise or unmix. VASP then calculated the cells in r²SCAN+rVV10 at one k-point, without spin. A cell counts as relaxed if no force is over 0.15 eV/Å. A learned potential proposes how the ions follow a strain or a field, and directions in which it slides are pinned. That can leave one cell's modulus a fifth too high. The moduli are Voigt's averages, an upper bound. Neighbours are counted within 1.32 times the cation's usual distance to its three nearest anions, and their means are over the cations. The mean bond length averages each kind of bond's median. The formation energy is from the elements' crystals and molecules, whose runs had their own cutoff and k-meshes, with no correction. The electrons' responses are plain r²SCAN's. The spectrum is of independent electrons on a finer mesh, with the empty bands raised by HSE06's shift. Tauc's line is fitted where α is 30,000 to 200,000 per cm, and no gap is given where it ends well below the cells' lowest transitions. The index is at 633 nm, from ε∞ in a finite field, with that spectrum's dispersion.", "check_against_measurements": {"summary": "Against measurements on dense films and bulk glasses of oxides and oxynitrides, this method's mean error, and its root-mean-square error in a change, were: density 1% low and 5% (45 cases); Young's modulus 18% low and 21% (29 cases); index 1% high and 3% (34 cases); dielectric constant κ 3% low and 37% (76 cases); Tauc gap 13% low and 23% (31 cases, and 1 with no value). Over amorphous materials of all sorts, they were 1% high and 2% for 50 bond lengths, and 1% high and 13% for 53 coordination numbers. No formation energy or thermal conductivity was compared.", "properties": {"density": {"bar": "met", "least_change_taken_as_resolved": "12%"}, "Young's modulus": {"bar": "missed, with an error in a change of 21% (23% among films), against a bar of 11% and 64% for predicting no change", "least_change_taken_as_resolved": "26%"}, "refractive index": {"bar": "missed, with an error in a change of 4.1% among films, against a bar of 3.5% and 19% for predicting no change", "least_change_taken_as_resolved": "7%"}, "dielectric constant κ": {"bar": "missed, with an error in a change of 37% (45% among films), against a bar of 15% and 90% for predicting no change", "least_change_taken_as_resolved": "57%"}, "mean bond length": {"bar": "missed, with an error in a change of 2.7% among films, against a bar of 2% and 22% for predicting no change", "least_change_taken_as_resolved": "4%"}, "mean coordination number": {"bar": "missed, with an error in a change of 13% (15% among films), against a bar of 10% and 69% for predicting no change", "least_change_taken_as_resolved": "17%"}}}, "atoms_in_the_cell": {"Al": 9, "Ga": 25, "O": 57, "Zn": 6}, "density_g_per_cm3": 4.914, "youngs_modulus_gpa": 118.802, "mean_coordination": 4.625, "mean_bond_length_angstrom": 1.897, "formation_energy_ev_per_atom": -2.246, "static_dielectric_constant": 11.211, "refractive_index": 1.854, "bulk_modulus_gpa": 103.244, "shear_modulus_gpa": 45.406, "electronic_dielectric_constant": 3.349, "hse06_gap_between_levels_at_gamma_ev": 3.75, "failures": [], "structure_from_the_learned_potential": {"cubic_cell_side_angstrom": 10.38, "positions_angstrom": {"Al": [[10.275, 2.937, 9.845], [4.519, 1.699, 7.092], [1.429, 1.599, 1.572], [0.088, 8.176, 7.577], [8.448, 8.124, 9.902], [3.631, 6.43, 3.878], [1.607, 2.819, 6.889], [9.371, 0.311, 10.138], [2.623, 6.669, 8.33]], "Ga": [[0.842, 7.921, 4.521], [2.797, 9.4, 2.932], [8.262, 8.611, 5.115], [2.028, 0.411, 8.839], [6.477, 2.98, 3.637], [6.593, 6.113, 4.51], [6.596, 8.005, 2.202], [7.137, 2.276, 0.39], [3.337, 2.303, 4.346], [6.902, 10.003, 8.04], [4.267, 4.736, 6.599], [10.313, 5.009, 7.909], [4.049, 6.884, 1.131], [5.379, 10.276, 4.338], [0.333, 1.148, 4.516], [7.973, 5.076, 10.335], [4.497, 8.718, 9.552], [7.503, 6.535, 7.663], [8.955, 3.912, 5.599], [5.088, 7.632, 6.586], [4.27, 0.866, 0.987], [1.416, 4.888, 4.502], [9.229, 6.51, 2.577], [0.019, 9.158, 1.594], [9.397, 3.6, 2.541]], "O": [[3.247, 5.046, 8.106], [10.236, 5.092, 3.455], [0.7, 1.139, 9.933], [9.45, 2.631, 4.169], [4.45, 5.169, 0.719], [1.801, 9.501, 4.487], [9.599, 4.634, 9.66], [6.826, 9.338, 3.463], [2.912, 1.733, 7.842], [6.013, 0.958, 0.725], [5.532, 6.636, 3.028], [3.357, 7.805, 7.236], [4.694, 2.99, 3.274], [7.395, 6.62, 9.609], [0.883, 6.626, 8.056], [5.909, 1.14, 8.011], [1.338, 9.457, 7.748], [8.833, 7.884, 8.138], [5.273, 3.266, 6.85], [8.428, 2.592, 6.783], [7.285, 4.377, 4.575], [8.671, 5.247, 7.025], [7.66, 2.635, 2.171], [4.105, 1.006, 5.477], [6.904, 7.321, 5.994], [2.828, 3.587, 5.663], [0.232, 7.78, 2.762], [3.526, 10.24, 9.906], [0.821, 3.391, 8.376], [7.603, 9.831, 6.372], [5.672, 8.643, 8.174], [10.118, 8.911, 10.163], [3.234, 7.356, 9.859], [4.565, 8.839, 5.196], [3.14, 7.615, 2.583], [0.939, 1.408, 6.153], [8.406, 5.068, 1.729], [4.229, 0.121, 2.768], [6.667, 1.319, 4.387], [3.009, 2.203, 1.007], [2.07, 6.627, 4.918], [5.678, 5.898, 7.689], [6.688, 3.797, 9.734], [9.301, 10.291, 4.348], [8.268, 7.836, 1.347], [8.711, 1.971, 9.816], [9.335, 0.302, 1.557], [9.989, 8.055, 5.837], [8.122, 7.102, 3.909], [0.252, 2.942, 1.281], [4.691, 5.957, 5.269], [1.603, 10.154, 1.739], [1.738, 1.861, 3.412], [0.452, 4.266, 6.026], [5.323, 8.238, 0.815], [7.879, 9.83, 9.571], [2.821, 4.943, 3.222]], "Zn": [[8.194, 1.113, 5.676], [6.942, 2.953, 7.869], [7.981, 0.514, 2.897], [4.994, 5.062, 9.294], [3.617, 3.869, 1.83], [2.795, 9.417, 6.185]]}}, "structure_relaxed_by_dft": {"cubic_cell_side_angstrom": 10.36, "positions_angstrom": {"Al": [[10.258, 2.942, 9.828], [4.521, 1.701, 7.09], [1.417, 1.589, 1.544], [0.078, 8.171, 7.569], [8.431, 8.117, 9.88], [3.624, 6.438, 3.873], [1.607, 2.821, 6.879], [9.362, 0.315, 10.116], [2.607, 6.66, 8.333]], "Ga": [[0.837, 7.906, 4.524], [2.785, 9.39, 2.934], [8.24, 8.603, 5.09], [2.026, 0.423, 8.827], [6.461, 2.972, 3.623], [6.578, 6.095, 4.497], [6.611, 7.99, 2.196], [7.116, 2.261, 0.373], [3.328, 2.279, 4.33], [6.897, 9.991, 8.024], [4.258, 4.725, 6.581], [10.29, 4.999, 7.89], [4.08, 6.863, 1.157], [5.369, 10.248, 4.339], [0.362, 1.087, 4.504], [7.934, 5.07, 10.319], [4.487, 8.682, 9.522], [7.476, 6.539, 7.644], [8.95, 3.913, 5.577], [5.065, 7.614, 6.566], [4.259, 0.852, 0.988], [1.435, 4.873, 4.505], [9.23, 6.475, 2.576], [0.009, 9.126, 1.593], [9.378, 3.57, 2.545]], "O": [[3.221, 5.036, 8.084], [10.205, 5.063, 3.491], [0.703, 1.149, 9.933], [9.437, 2.592, 4.172], [4.475, 5.144, 0.728], [1.766, 9.519, 4.485], [9.565, 4.629, 9.64], [6.819, 9.321, 3.462], [2.914, 1.749, 7.831], [6.011, 0.934, 0.75], [5.517, 6.617, 2.998], [3.346, 7.82, 7.262], [4.679, 2.982, 3.266], [7.37, 6.625, 9.597], [0.87, 6.627, 8.055], [5.893, 1.148, 8.029], [1.314, 9.458, 7.729], [8.795, 7.896, 8.115], [5.277, 3.256, 6.806], [8.429, 2.594, 6.773], [7.281, 4.365, 4.56], [8.644, 5.247, 7.001], [7.645, 2.619, 2.161], [4.092, 0.982, 5.488], [6.887, 7.317, 5.967], [2.818, 3.581, 5.639], [0.254, 7.742, 2.756], [3.523, 10.215, 9.876], [0.834, 3.381, 8.375], [7.562, 9.831, 6.34], [5.68, 8.613, 8.149], [10.107, 8.899, 10.126], [3.232, 7.316, 9.864], [4.522, 8.791, 5.152], [3.133, 7.612, 2.585], [0.947, 1.404, 6.146], [8.38, 5.049, 1.733], [4.216, 0.142, 2.781], [6.654, 1.316, 4.388], [2.999, 2.195, 0.985], [2.08, 6.623, 4.93], [5.654, 5.886, 7.669], [6.657, 3.788, 9.702], [9.284, 10.235, 4.321], [8.29, 7.829, 1.339], [8.701, 1.972, 9.786], [9.324, 0.31, 1.554], [9.957, 8.022, 5.834], [8.096, 7.092, 3.874], [0.255, 2.948, 1.276], [4.682, 5.949, 5.252], [1.598, 10.13, 1.723], [1.734, 1.849, 3.388], [0.462, 4.262, 6.036], [5.334, 8.237, 0.811], [7.862, 9.823, 9.569], [2.82, 4.954, 3.203]], "Zn": [[8.207, 1.122, 5.651], [6.94, 2.961, 7.846], [7.952, 0.53, 2.878], [4.969, 5.046, 9.274], [3.597, 3.853, 1.816], [2.778, 9.43, 6.184]]}}, "run_times": ["melt and quench on the learned potential PET-MAD-S 1.6 (with VASP's single points, to correct its pressure), 6 runs (97 to 102 atoms): 2,167 to 5,171 s each on 16 vCPUs (AMD EPYC, Intel Xeon).", "r²SCAN+rVV10 relaxation in VASP, 6 runs (97 to 102 atoms): 593 to 1,392 s each on 16 vCPUs (AMD EPYC, Intel Xeon).", "r²SCAN response to a field in VASP, 4 runs (97 to 102 atoms): 2,053 to 2,531 s each on 16 vCPUs (AMD EPYC).", "r²SCAN+rVV10 force constants in VASP, 4 runs (97 to 102 atoms): 928 to 1,431 s each on 16 vCPUs (AMD EPYC, Intel Xeon).", "r²SCAN+rVV10 elastic constants in VASP, 6 runs (97 to 102 atoms): 1,405 to 2,162 s each on 16 vCPUs (AMD EPYC, Intel Xeon).", "HSE06 levels in VASP, 4 runs (97 to 102 atoms): 212 to 717 s each on 16 vCPUs (AMD EPYC).", "r²SCAN optical spectrum in VASP, 4 runs (97 to 102 atoms): 1,361 to 2,135 s each on 16 vCPUs (AMD EPYC, Intel Xeon)."]}